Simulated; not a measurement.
{"what": "The passage of one Hf atom through monolayer 1H-NbS₂ with one S vacancy in the upper face.", "series": ["Metals through monolayer 1H-NbS₂ with one S vacancy in the upper face (the metal changes)", "Hf through openings in monolayer 1H-NbS₂ (the opening changes)", "Hf through sheets with one chalcogen vacancy in the upper face (the sheet changes)"], "method": "Plane-wave PAW DFT in our DFT code, with a smooth cutoff about 330 eV, Gaussian smearing of 0.1 eV, a dipole correction and a search for lower electronic states at each minimum and top. Structures, and every value that names no other method, are from rev-vdW-DF2 on a shifted 2×2 k-mesh, at its own lattice constant. The values of r²SCAN+rVV10, RPBE are single points at those structures, and not their own minima or saddles. RPBE has no dispersion. In our tests r²SCAN+rVV10 made cells of this sheet magnetic with no guest, which is probably false and makes that method's values noisy. Each value under energies includes the change that rev-vdW-DF2 gave on a shifted 4×4 k-mesh. The periodic cell is neutral, with one guest, and the sheet free-standing, with no substrate, metal film or field. Energies are static, with no zero-point or thermal terms, and with collinear spin and no spin–orbit coupling.", "search": "The learned potential PET-MAD-S 1.6 proposed the structures: it dropped the atom on up to ten spots of each face (or of one, where they're alike) and put it at 16 random places in the sheet, all within 2.5 Å of the defect's middle, and relaxed 14 ways through, of which 3 had their minima relaxed in DFT. The minima and tops given here were then relaxed in rev-vdW-DF2, with every atom free and the cell fixed, the tops by a climbing elastic band. The atom was also dropped into the widest channel in rev-vdW-DF2 itself. The path is the lowest over all those hops, which may be joined through copies by symmetry. Hops that looked far lower than the highest weren't climbed. No path was tried on which the atom stays behind in place of one of the sheet's, so a lower route may exist.", "lab_check": "The barriers are unchecked, as we found no measured one for a metal's passage through a known opening. Against related measurements, mostly on supported sheets or bulk crystals, r²SCAN+rVV10 missed two of our marks. Taking a top under the free atom's energy plus 0.3 eV as passable, it gave 4 of 5 reported outcomes (3 of them inferred with DFT's help), but not the only one that was blocked, Au at bilayer silica. For K on graphene it gave a binding 46% (0.46 eV) stronger, and a height just over 7% lower, than those on graphite, against marks of 25% and 7%. It met our marks on 6 bond lengths in graphene's holes (1.2% off on average; 4 are EXAFS fits of N-doped carbon powders) and on adatoms' sites and magnetism (5 of 6 right, but not Co's site).", "known_errors": "The search can miss a lower path or minimum. A second one, with other random starts and twice the effort, moved 5 of 58 random cases' barriers by over 0.1 eV: one down by 0.4 eV (53%), and four up by 8 to 14%. Another learned potential led DFT to a barrier over 0.1 eV lower in 2 of 27 (by 4 to 5%), and to such a deeper minimum in 1 of 28 (by 7% of its binding). Cells about twice as large moved 10 barriers by 0.05 eV on average (1.5% of their mean, but 45% of the smallest), and their binding energies by up to 7%, though the cases that depend most on the k-mesh weren't among them. In 4 cases VASP, on the same structures, differed by up to 0.02 eV in the barrier (at most 8%) and up to 0.13 eV in the binding energy (29% of that one).", "definitions": "A minimum counts if the guest has pulled none of the sheet's atoms from its place and lies within 3.3 Å of the defect's axis, or else only where no other was found. A landing is the lowest such one that an atom dropped from that side relaxed into, which can lie within the sheet, or at which the proposed paths stopped at over 2.1 Å from the middle on that side, if the way from there has the same top. A barrier is the path's top over that landing, so it leaves out the energy to get away again afterwards. The binding energy is the free atom's and the empty sheet's, less that of the deepest minimum that counts, which needn't lie on the path. A height is over the sheet's middle plane, as that lies about the atom. The solid metal is hcp Hf.", "empty_sheet": {"cell": "Nb16S31", "unstrained_lattice_constant_A": 3.332, "faces_are_alike": false, "widest_straight_channel_radius_to_the_nuclei_A": 1.91, "cell_moment_muB": {"rev-vdW-DF2": 0.0, "r²SCAN+rVV10": 0.02, "RPBE": 0.0}, "work_function_of_the_upper_face_eV": 6.08, "about": "This is the lowest form that was found from starts near the plain cut. One whose atoms have hopped to other sites could be lower.", "largest_move_as_the_opening_relaxed_A": 0.56}, "free_atom_moment_muB": {"rev-vdW-DF2": 2.0, "r²SCAN+rVV10": 2.0, "RPBE": 2.0}, "energies": {"barrier_from_above_eV": {"rev-vdW-DF2": 1.71, "r²SCAN+rVV10": 1.72, "RPBE": 1.79}, "barrier_from_below_eV": {"rev-vdW-DF2": 1.84, "r²SCAN+rVV10": 2.0, "RPBE": 1.97}, "binding_energy_eV": {"rev-vdW-DF2": 6.97, "r²SCAN+rVV10": 7.22, "RPBE": 6.28}, "top_over_the_free_atom_eV": {"rev-vdW-DF2": -5.12, "r²SCAN+rVV10": -5.22, "RPBE": -4.31}, "deepest_minimum_over_the_solid_metal_eV": {"rev-vdW-DF2": -0.49}, "top_over_the_solid_metal_eV": {"rev-vdW-DF2": 1.36}, "deepest_minimum_over_an_adatom_on_the_perfect_sheet_eV": {"rev-vdW-DF2": 0.76, "r²SCAN+rVV10": 0.31, "RPBE": 0.6}, "top_over_an_adatom_on_the_perfect_sheet_eV": {"rev-vdW-DF2": 2.6, "r²SCAN+rVV10": 2.31, "RPBE": 2.57}}, "agreement": {"barrier_from_above": "The 3 functionals span 0.08 eV (5% of rev-vdW-DF2's value), and agree on the sign.", "binding_energy": "The 3 functionals span 0.94 eV (13% of rev-vdW-DF2's value), and agree on the sign.", "top_over_the_free_atom": "The 3 functionals span 0.91 eV (18% of rev-vdW-DF2's value), and agree on the sign."}, "rates": {"about": "log₁₀ of the passages a second of an atom at the upper landing, by Arrhenius's law with an assumed, and not calculated, attempt frequency of 10¹³ per second. It leaves out getting away on the far side, and the atom's leaving by easier ways.", "at_100_C": {"rev-vdW-DF2": -10.1, "r²SCAN+rVV10": -10.2, "RPBE": -11.2, "spread_in_decades": 1.1}, "at_400_C": {"rev-vdW-DF2": 0.2, "r²SCAN+rVV10": 0.1, "RPBE": -0.4, "spread_in_decades": 0.6}}, "landing_from_above": {"height_A": 2.18, "nearest_neighbours_A": {"S": [2.4, 2.4], "Nb": [2.82, 2.82, 3.35]}, "guest_hirshfeld_moment_muB": 0.0, "guest_bader_charge_e": 1.13, "largest_move_of_a_sheet_atom_A": 0.71, "cell_moment_muB": {"rev-vdW-DF2": 0.0, "r²SCAN+rVV10": 0.29, "RPBE": 0.0}, "work_function_of_the_upper_face_eV": 5.45}, "landing_from_below": {"height_A": -2.48, "nearest_neighbours_A": {"S": [2.31, 2.34, 2.34], "Nb": [3.1, 3.11, 3.2]}, "guest_hirshfeld_moment_muB": 0.0, "guest_bader_charge_e": 1.63, "largest_move_of_a_sheet_atom_A": 0.46, "cell_moment_muB": {"rev-vdW-DF2": 0.0, "r²SCAN+rVV10": 2.02, "RPBE": 1.6}, "work_function_of_the_upper_face_eV": 6.06}, "top_of_the_path": {"height_A": 0.59, "nearest_neighbours_A": {"S": [2.42, 2.45, 2.48, 2.52, 2.57], "Nb": [3.02, 3.04, 3.11, 3.33]}, "guest_hirshfeld_moment_muB": 0.0, "guest_bader_charge_e": 1.8, "sheet_bonds_opened": ["Nb–S from 2.38 to 4.50 Å", "Nb–S from 2.42 to 3.27 Å", "Nb–S from 2.50 to 4.89 Å"], "sheet_bonds_made": ["Nb–S from 4.28 to 2.76 Å", "Nb–S from 5.14 to 2.84 Å", "Nb–S from 3.96 to 2.41 Å"], "largest_move_of_a_sheet_atom_A": 2.01, "cell_moment_muB": {"rev-vdW-DF2": 0.0, "r²SCAN+rVV10": 0.05, "RPBE": 0.0}, "work_function_of_the_upper_face_eV": 5.56, "energy_of_bending_the_sheet_alone_eV": 5.29}, "lower_minimum_away_from_the_opening": {"under_the_deepest_that_counts_eV": 0.06, "height_A": 2.45, "from_the_axis_A": 3.87, "nearest_neighbours_A": {"S": [2.31, 2.34, 2.34], "Nb": [3.06, 3.1, 3.1]}}, "path": {"about": "From above to below, in rev-vdW-DF2, without the finer mesh. Energies count from the landing from above, and the images' include the smearing's entropy.", "steps": [{"minimum_eV": 0.0, "height_A": 2.18, "nearest_neighbours_A": {"S": [2.4, 2.4], "Nb": [2.82, 2.82, 3.35]}}, {"hop": "climbed", "top_eV": 0.7, "images_height_A": [2.18, 2.18, 2.16, 1.75, 1.6, 1.59, 1.58, 1.54, 1.52], "images_eV": [0.01, 0.0, 0.06, 0.53, 0.27, 0.28, 0.27, 0.7, 0.64], "images_cell_moment_muB": [0, 0, 0, 0, 0, 0, 0, 0, 0], "its_dips_relaxed": [{"minimum_eV": 0.26, "height_A": 1.6, "nearest_neighbours_A": {"S": [2.43, 2.53, 2.54, 2.8], "Nb": [2.85, 3.03, 3.4, 3.5]}}, {"minimum_eV": 0.26, "height_A": 1.59, "nearest_neighbours_A": {"S": [2.43, 2.52, 2.54, 2.81], "Nb": [2.85, 3.03, 3.39, 3.5]}}]}, {"minimum_eV": 0.63, "height_A": 1.53, "nearest_neighbours_A": {"S": [2.46, 2.51, 2.52, 2.63, 2.78], "Nb": [2.9, 2.92, 3.27, 3.5]}}, {"hop": "climbed", "top_eV": 1.75, "images_height_A": [1.52, 1.5, 1.19, 0.81, 0.59, 0.07, -0.42, -0.73], "images_eV": [0.64, 0.87, 1.52, 1.26, 1.78, 0.86, 0.64, 0.4], "images_cell_moment_muB": [0, 0, 0, 0, 0, 0, 0, 0], "its_dips_relaxed": [{"minimum_eV": 1.2, "height_A": 0.86, "nearest_neighbours_A": {"S": [2.44, 2.44, 2.49, 2.55, 2.63], "Nb": [2.85, 3.05, 3.08, 3.37]}}]}, {"minimum_eV": 0.4, "height_A": -0.73, "nearest_neighbours_A": {"S": [2.37, 2.41, 2.42, 2.62, 2.63], "Nb": [2.91, 3.14, 3.35, 3.43, 3.56]}}, {"hop": "climbed", "top_eV": 1.21, "images_height_A": [-0.73, -0.78, -0.93, -1.05, -1.13, -1.1], "images_eV": [0.4, 0.53, 0.96, 1.23, 1.04, 0.92], "images_cell_moment_muB": [0, 0, 0, 0, 0, 0]}, {"minimum_eV": 0.9, "height_A": -1.1, "nearest_neighbours_A": {"S": [2.34, 2.36, 2.41, 2.49], "Nb": [3.01, 3.11, 3.3, 3.57]}}, {"hop": "climbed", "top_eV": 1.18, "images_height_A": [-1.1, -1.15, -1.19, -1.1, -1.1, -1.05, -1.06, -1.17], "images_eV": [0.92, 0.98, 1.09, 1.19, 1.02, 0.75, 0.62, 0.56], "images_cell_moment_muB": [0, 0, 0, 0, 0, 0, 0, 0]}, {"minimum_eV": 0.5, "height_A": -1.17, "nearest_neighbours_A": {"S": [2.35, 2.53, 2.56, 2.6, 2.7], "Nb": [2.99, 3.04, 3.17, 3.48]}}, {"hop": "climbed", "top_eV": 1.11, "images_height_A": [-1.17, -1.42, -1.71, -1.67, -1.76], "images_eV": [0.52, 0.93, 1.12, 0.44, 0.28], "images_cell_moment_muB": [0, 0, 0, 0, 0]}, {"minimum_eV": 0.27, "height_A": -1.76, "nearest_neighbours_A": {"S": [2.42, 2.52, 2.55, 2.82], "Nb": [2.82, 3.01, 3.47, 3.48]}}, {"hop": "climbed", "top_eV": 0.36, "images_height_A": [-1.76, -1.92, -2.28, -2.38, -2.48], "images_eV": [0.28, 0.36, 0.26, 0.03, -0.11], "images_cell_moment_muB": [0, 0, 0, 0, 0]}, {"minimum_eV": -0.11, "height_A": -2.48, "nearest_neighbours_A": {"S": [2.31, 2.34, 2.34], "Nb": [3.1, 3.11, 3.2]}}], "crosses_this_far_from_the_axis_A": 1.6, "higher_paths_tops_eV": [1.87, 2.18]}, "structures": {"about": "Cartesian positions in Å, from rev-vdW-DF2, of the guest and of 24 of the sheet's atoms about its way.", "cell": [[13.329, 0.0, 0.0], [-6.664, 11.543, 0.0], [0.0, 0.0, 17.0]], "empty": ["Nb -1.89 1.09 -0.05", "S 0.00 0.00 -1.00", "Nb -3.37 3.80 0.00", "S -1.65 2.89 1.57", "S -1.70 2.93 -1.62", "Nb 0.01 -2.19 -0.06", "S 1.67 -2.87 1.56", "S 1.69 -2.93 -1.63", "Nb 1.90 1.09 -0.06", "S 3.32 -0.01 1.56", "S 3.38 0.00 -1.63", "Nb 0.00 3.83 -0.02", "S 1.65 2.88 1.57", "S 1.69 2.93 -1.63", "S 0.00 5.74 1.56", "S 0.00 5.76 -1.57", "Nb 3.33 -1.92 -0.03", "Nb 4.98 1.02 0.00", "Nb 3.37 3.80 0.00", "S -3.33 -0.01 1.57", "S -3.38 0.00 -1.62", "Nb -3.31 -1.92 -0.02", "S -1.67 -2.87 1.57", "S -1.69 -2.93 -1.63"], "landing_from_above": ["Hf 0.00 1.23 2.12", "Nb -1.62 0.94 -0.17", "S 0.00 -0.04 -1.71", "Nb -3.35 3.86 0.03", "S -1.71 2.84 1.63", "S -1.67 2.93 -1.57", "Nb 0.00 -1.96 -0.14", "S 1.61 -2.81 1.52", "S 1.68 -2.92 -1.62", "Nb 1.62 0.94 -0.17", "S 3.17 -0.02 1.54", "S 3.38 0.00 -1.62", "Nb 0.00 3.84 0.03", "S 1.71 2.84 1.63", "S 1.67 2.93 -1.57", "S 0.00 5.74 1.61", "S 0.00 5.76 -1.54", "Nb 3.29 -1.91 -0.04", "Nb 4.94 0.95 0.05", "Nb 3.35 3.86 0.03", "S -3.17 -0.02 1.54", "S -3.38 0.00 -1.62", "Nb -3.29 -1.91 -0.04", "S -1.61 -2.81 1.52", "S -1.68 -2.91 -1.62"], "landing_from_below": ["Hf 0.01 1.81 -2.53", "Nb -1.75 1.02 -0.09", "S 0.00 -0.21 -1.41", "Nb -3.37 3.87 0.03", "S -1.63 2.85 1.49", "S -1.83 3.00 -1.70", "Nb -0.01 -2.08 0.06", "S 1.68 -2.87 1.62", "S 1.65 -2.94 -1.54", "Nb 1.75 1.02 -0.09", "S 3.26 0.02 1.54", "S 3.34 -0.01 -1.64", "Nb 0.00 3.89 -0.09", "S 1.63 2.85 1.49", "S 1.84 3.00 -1.69", "S 0.00 5.73 1.54", "S 0.00 5.81 -1.61", "Nb 3.29 -1.90 -0.01", "Nb 4.97 0.96 -0.01", "Nb 3.38 3.88 0.03", "S -3.26 0.02 1.54", "S -3.34 -0.01 -1.64", "Nb -3.30 -1.90 -0.01", "S -1.69 -2.87 1.63", "S -1.66 -2.94 -1.54"], "top_of_the_path": ["Hf 0.51 1.19 0.75", "Nb -2.15 1.17 -0.86", "S -0.15 -0.10 -1.19", "Nb -3.28 3.83 -0.09", "S -1.49 2.59 1.24", "S -1.55 3.19 -1.88", "Nb 0.09 -2.08 0.34", "S 1.63 -3.35 1.87", "S 1.71 -2.85 -1.30", "Nb 3.50 1.11 1.14", "S 1.74 -0.56 1.94", "S 3.33 -0.04 -0.95", "Nb 0.10 4.11 -0.03", "S 1.91 2.99 1.83", "S 1.63 2.50 -1.15", "S 0.02 5.76 1.68", "S 0.03 5.91 -1.56", "Nb 3.26 -2.08 0.48", "Nb 5.28 1.34 -0.84", "Nb 3.29 4.03 -0.12", "S -3.29 0.10 1.20", "S -3.61 -0.24 -1.96", "Nb -3.40 -1.95 -0.07", "S -1.75 -2.84 1.67", "S -1.56 -2.83 -1.44"]}, "run_times": ["relaxation with rev-vdW-DF2 in our DFT code (3 atoms): 11 s on 8 vCPUs (AMD EPYC).", "starting structures, relaxed by the learned potential PET-MAD-S 1.6 (47 atoms): 49 s on 4 vCPUs (AMD EPYC).", "rev-vdW-DF2 relaxations in our DFT code, with searches for lower electronic states, 44 runs (47 to 48 atoms): 53 to 493 s each on 16 vCPUs (AMD EPYC, Intel Xeon).", "a search for resting places and paths, by the learned potential PET-MAD-S 1.6 (48 atoms): 1,400 s on 8 vCPUs (Intel Xeon).", "rev-vdW-DF2 climbing elastic band in our DFT code, with a search for lower electronic states at its top, 14 runs (48 atoms): 176 to 1,414 s each on 16 vCPUs (AMD EPYC, Intel Xeon).", "single points in our DFT code, with searches for lower electronic states, by rev-vdW-DF2, r²SCAN+rVV10, RPBE, 5 runs (1 to 48 atoms): 48 to 2,388 s each on 16 vCPUs (AMD EPYC, Intel Xeon).", "single points in our DFT code, with searches for lower electronic states, by rev-vdW-DF2 (47 atoms): 66 s on 16 vCPUs (AMD EPYC).", "rev-vdW-DF2 relaxation of the solid metal in our DFT code (2 atoms): 20 s on 8 vCPUs (Intel Xeon)."]}